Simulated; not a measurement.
{"formula": "NiRh4Ir2Pt2", "space_group": "C2/m", "property": "Bader charges", "method": {"name": "r²SCAN, with Bader's analysis of the density", "program": "our DFT code", "known_error": "In our tests on over 100 crystals, our DFT code's and VASP's mean charges of an element differed by 0.01 e in the median, and by about 0.3 e at most, in perchlorates, where our DFT code's match a calculation with all the electrons."}, "notes": ["A Bader charge is not an oxidation state: in a salt it's usually smaller, and in an alloy it also counts how the atoms share the space.", "Our own script averages the atoms' charges, and gives any maximum of the density on a bond between two like atoms of a non-metal or metalloid to those atoms.", "Electrons between the atoms, as in an electride, count as an atom's unless the density has a maximum there.", "The values leave out spin–orbit coupling.", "The remaining notes are on the crystal's structure and ground state.", "r²SCAN can give a metal moments that are too large, or that the real one lacks, and can choose the wrong order."], "values": {"mean_charges_e": {"Ni": 0.35, "Rh": 0.07, "Ir": -0.04, "Pt": -0.27}, "mean_basin_volumes_Å3": {"Ni": 10.0, "Rh": 13.6, "Ir": 14.9, "Pt": 15.5}}, "structure": {"cell": {"a": 11.446, "b": 3.817, "c": 6.041, "beta": 108.55}, "sites": [["Ni", "2a", 0, 0, 0], ["Rh", "4i", 0.2177, 0, 0.3248], ["Rh", "4i", 0.4442, 0, 0.6784], ["Ir", "4i", 0.3335, 0, 0.0025], ["Pt", "4i", 0.1111, 0, 0.6687]], "relaxed_in": "r²SCAN", "starting_structure": "a calculated one from the Alexandria database"}, "ground_state": {"method": "r²SCAN", "program": "our DFT code", "energy_above_hull_meV_per_atom": 57, "magnetic_order": "antiferromagnetic"}, "run_times": {"this_property": ["Our DFT code, r²SCAN single point with Bader charges (18 atoms, 432 k-points, spin-polarised): 88 s on 16 vCPUs (AMD EPYC)."]}}